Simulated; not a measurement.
{"formula": "TiV2Pd9", "space_group": "P4/mmm", "property": "plasma frequency and Fermi velocity", "method": {"name": "r²SCAN", "program": "The DFT code and BoltzTraP2 26.3.1", "known_error": "In our tests on 28 metals, its plasma frequencies missed the measured ones by 13% in the median and were mostly too high, most of all in the magnets Fe and FeSn, at 1.7 and 2.6 times the measured."}, "notes": ["BoltzTraP2 interpolated the bands from 165 irreducible k-points. The sums over the Fermi surface are at 300 K, without spin–orbit coupling. The plasma frequency is Drude's, unscreened. All electrons are taken to have one mean free path λ, which isn't calculated. Correlations that make electrons heavier are left out.", "These are the figures of the magnetic order that is given, and can change much with that order.", "The remaining notes are on the crystal's structure and ground state.", "r²SCAN can give a metal moments that are too large, or that the real one lacks, and can choose the wrong order."], "structure": {"cell": {"a": 3.888, "c": 11.643}, "sites": [["Ti", "1a", 0, 0, 0], ["V", "2g", 0, 0, 0.3368], ["Pd", "1c", 0.5, 0.5, 0], ["Pd", "2e", 0, 0.5, 0.5], ["Pd", "2h", 0.5, 0.5, 0.3323], ["Pd", "4i", 0, 0.5, 0.1658]], "relaxed_in": "r²SCAN", "starting_structure": "a calculated one from the Alexandria database"}, "values": {"plasma_frequency_eV": 2.48, "rms_fermi_velocity_1e5_m_per_s": 2.53, "resistivity_times_mean_free_path_1e-16_ohm_m2": 23.3, "lowest_plasma_frequency_eV": 1.69, "highest_plasma_frequency_eV": 2.79, "resistivity_times_mean_free_path_along_best_axis_1e-16_ohm_m2": 18.2, "resistivity_times_mean_free_path_along_worst_axis_1e-16_ohm_m2": 52.3}, "ground_state": {"method": "r²SCAN", "program": "dft", "energy_above_hull_meV_per_atom": 2, "magnetic_order": "antiferromagnetic"}, "notes_on_the_results": {"notes": ["The plasma frequency is 2.79 eV in the ab plane and 1.69 along c, with a root mean square of 2.48. On their own k-mesh, these sums have 0.54 states per eV and atom at the Fermi level.", "The resistivity times λ is 18.2 × 10⁻¹⁶ Ω m² in the ab plane and 52.3 along c, with a harmonic mean of 23.3."]}, "run_times": {"this_property": ["r²SCAN single point with band energies, 7 runs (24 atoms, 294 k-points, spin-polarised): from 66 s to 5.4 min (both of those: bands at 160 k-points) on 16 vCPUs, summing to 16 min.", "BoltzTraP2, band interpolation and Boltzmann transport, 3 runs (24 atoms): from 4 s (30 bands, 32 irreducible k-points) to 6 s (30 bands, 165 irreducible k-points) on 4 vCPUs (AMD EPYC), summing to 15 s.", "Together these used 4.2 vCPU-hours."]}}